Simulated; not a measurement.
{"formula": "Ag2CdGeS4", "space_group": "Pmn2_1", "property": "shifts of the vibrations at Γ with pressure", "method": {"name": "harmonic modes at Γ, from force constants by perturbation theory in r²SCAN, in cells with 2% less and more volume, with the shape and atoms relaxed", "program": "The DFT code, with our own scripts for the modes and their slopes", "known_error": "In our tests on 14 insulators without moments, half of 62 measured slopes, all under 10 cm⁻¹ per GPa, were met within 0.4, and nine in ten within 1.1."}, "notes": ["A Grüneisen parameter is −d ln ν/d ln V, and a slope is that times the frequency over the bulk modulus, both at zero pressure and 0 K.", "Under 50 cm⁻¹ neither a Grüneisen parameter nor a slope counts as a value, since a small error in the forces can change them much.", "In our tests, two codes' Grüneisen parameters differed by up to 0.15 for lines above 170 cm⁻¹, and mostly by up to 0.4 for those from 90 to 150, and none under 90 was compared. For a line near 90 cm⁻¹ that pressure softens fast, they were −5.9 and −4.4.", "Polar modes are taken at their transverse frequencies.", "The remaining notes are on the crystal's structure and ground state.", "r²SCAN puts Cu's and Ag's filled d levels too high, so such a compound's gap is typically 0.6 to 1.1 eV too narrow, and can close."], "structure": {"cell": {"a": 7.79, "b": 7.096, "c": 6.656}, "sites": [["Ag", "4b", 0.242, 0.1725, 0], ["Cd", "2a", 0, 0.3583, 0.4812], ["Ge", "2a", 0, 0.6734, 0.9847], ["S", "2a", 0, 0.3809, 0.8657], ["S", "2a", 0, 0.68, 0.319], ["S", "4b", 0.2317, 0.8308, 0.8778]], "relaxed_in": "r²SCAN", "starting_structure": "a calculated one from the Materials Project"}, "values": {"highest_mode_slope_cm-1_per_GPa": 7.5, "highest_mode_gruneisen_parameter": 1.14, "least_gruneisen_parameter_of_modes_from_50_cm-1": 0.2, "modes": [{"frequency_cm-1": 29, "symmetry": "A2", "allowed_in": "Raman", "gruneisen_parameter": null, "slope_cm-1_per_GPa": null, "kinetic_energy_and_motion": "Ag 87%"}, {"frequency_cm-1": 36, "symmetry": "B1", "allowed_in": "Raman and infrared", "gruneisen_parameter": null, "slope_cm-1_per_GPa": null, "kinetic_energy_and_motion": "Ag 44%, Cd 40%"}, {"frequency_cm-1": 37, "symmetry": "A1", "allowed_in": "Raman and infrared", "gruneisen_parameter": null, "slope_cm-1_per_GPa": null, "kinetic_energy_and_motion": "Ag 68%, Cd 16%"}, {"frequency_cm-1": 42, "symmetry": "A2", "allowed_in": "Raman", "gruneisen_parameter": null, "slope_cm-1_per_GPa": null, "kinetic_energy_and_motion": "Cd 63%, S 17%"}, {"frequency_cm-1": 45, "symmetry": "B2", "allowed_in": "Raman and infrared", "gruneisen_parameter": null, "slope_cm-1_per_GPa": null, "kinetic_energy_and_motion": "Ag 59%, Cd 30%"}, {"frequency_cm-1": 46, "symmetry": "A2", "allowed_in": "Raman", "gruneisen_parameter": null, "slope_cm-1_per_GPa": null, "kinetic_energy_and_motion": "Ag 90%"}, {"frequency_cm-1": 48, "symmetry": "A1", "allowed_in": "Raman and infrared", "gruneisen_parameter": null, "slope_cm-1_per_GPa": null, "kinetic_energy_and_motion": "Ag 62%, Cd 27%"}, {"frequency_cm-1": 49, "symmetry": "B1", "allowed_in": "Raman and infrared", "gruneisen_parameter": null, "slope_cm-1_per_GPa": null, "kinetic_energy_and_motion": "Ag 90%"}, {"frequency_cm-1": 61, "symmetry": "B2", "allowed_in": "Raman and infrared", "gruneisen_parameter": 0.6, "slope_cm-1_per_GPa": 0.6, "kinetic_energy_and_motion": "Ag 76%"}, {"frequency_cm-1": 66, "symmetry": "A2", "allowed_in": "Raman", "gruneisen_parameter": 1.4, "slope_cm-1_per_GPa": 1.5, "kinetic_energy_and_motion": "Ag 83%"}, {"frequency_cm-1": 68, "symmetry": "B1", "allowed_in": "Raman and infrared", "gruneisen_parameter": 1.6, "slope_cm-1_per_GPa": 1.9, "kinetic_energy_and_motion": "Ag 87%"}, {"frequency_cm-1": 70, "symmetry": "A1", "allowed_in": "Raman and infrared", "gruneisen_parameter": 0.9, "slope_cm-1_per_GPa": 1.1, "kinetic_energy_and_motion": "Cd 44%, Ag 40%"}, {"frequency_cm-1": 73, "symmetry": "B2", "allowed_in": "Raman and infrared", "gruneisen_parameter": 0.2, "slope_cm-1_per_GPa": 0.2, "kinetic_energy_and_motion": "Cd 67%"}, {"frequency_cm-1": 79, "symmetry": "A1", "allowed_in": "Raman and infrared", "gruneisen_parameter": 0.6, "slope_cm-1_per_GPa": 0.8, "kinetic_energy_and_motion": "Cd 46%, Ag 28%, Ge 17%"}, {"frequency_cm-1": 92, "symmetry": "B2", "allowed_in": "Raman and infrared", "gruneisen_parameter": 1.6, "slope_cm-1_per_GPa": 2.6, "kinetic_energy_and_motion": "Ag 61%, Cd 33%"}, {"frequency_cm-1": 124, "symmetry": "B2", "allowed_in": "Raman and infrared", "gruneisen_parameter": 1.7, "slope_cm-1_per_GPa": 3.5, "kinetic_energy_and_motion": "Ge 39%, Ag 25%, S 23%"}, {"frequency_cm-1": 130, "symmetry": "B1", "allowed_in": "Raman and infrared", "gruneisen_parameter": 1.5, "slope_cm-1_per_GPa": 3.4, "kinetic_energy_and_motion": "S 29%, Cd 28%, Ge 25%"}, {"frequency_cm-1": 137, "symmetry": "A1", "allowed_in": "Raman and infrared", "gruneisen_parameter": 1.6, "slope_cm-1_per_GPa": 3.8, "kinetic_energy_and_motion": "Ge 39%, S 26%, Ag 18%; shifts GeS₄ groups"}, {"frequency_cm-1": 137, "symmetry": "A2", "allowed_in": "Raman", "gruneisen_parameter": 1.0, "slope_cm-1_per_GPa": 2.3, "kinetic_energy_and_motion": "Ge 47%, S 28%, Cd 23%"}, {"frequency_cm-1": 142, "symmetry": "A1", "allowed_in": "Raman and infrared", "gruneisen_parameter": 1.8, "slope_cm-1_per_GPa": 4.5, "kinetic_energy_and_motion": "Ge 38%, Ag 34%, S 22%"}, {"frequency_cm-1": 155, "symmetry": "B2", "allowed_in": "Raman and infrared", "gruneisen_parameter": 1.2, "slope_cm-1_per_GPa": 3.2, "kinetic_energy_and_motion": "Ge 46%, S 25%, Ag 17%"}, {"frequency_cm-1": 178, "symmetry": "A2", "allowed_in": "Raman", "gruneisen_parameter": 1.87, "slope_cm-1_per_GPa": 5.7, "kinetic_energy_and_motion": "S 86%; turns GeS₄ groups"}, {"frequency_cm-1": 202, "symmetry": "B1", "allowed_in": "Raman and infrared", "gruneisen_parameter": 1.18, "slope_cm-1_per_GPa": 4.1, "kinetic_energy_and_motion": "S 74%; bends GeS₄ groups"}, {"frequency_cm-1": 220, "symmetry": "A2", "allowed_in": "Raman", "gruneisen_parameter": 1.64, "slope_cm-1_per_GPa": 6.2, "kinetic_energy_and_motion": "S 90%; turns GeS₄ groups"}, {"frequency_cm-1": 221, "symmetry": "A1", "allowed_in": "Raman and infrared", "gruneisen_parameter": 1.65, "slope_cm-1_per_GPa": 6.2, "kinetic_energy_and_motion": "S 87%; turns GeS₄ groups"}, {"frequency_cm-1": 222, "symmetry": "B1", "allowed_in": "Raman and infrared", "gruneisen_parameter": 1.86, "slope_cm-1_per_GPa": 7.1, "kinetic_energy_and_motion": "S 100%; turns GeS₄ groups"}, {"frequency_cm-1": 232, "symmetry": "B2", "allowed_in": "Raman and infrared", "gruneisen_parameter": 2.02, "slope_cm-1_per_GPa": 8.0, "kinetic_energy_and_motion": "S 91%; turns GeS₄ groups"}, {"frequency_cm-1": 239, "symmetry": "B1", "allowed_in": "Raman and infrared", "gruneisen_parameter": 1.65, "slope_cm-1_per_GPa": 6.7, "kinetic_energy_and_motion": "S 88%; turns GeS₄ groups"}, {"frequency_cm-1": 239, "symmetry": "A2", "allowed_in": "Raman", "gruneisen_parameter": 1.92, "slope_cm-1_per_GPa": 7.8, "kinetic_energy_and_motion": "S 91%; bends GeS₄ groups"}, {"frequency_cm-1": 253, "symmetry": "A1", "allowed_in": "Raman and infrared", "gruneisen_parameter": 1.37, "slope_cm-1_per_GPa": 5.9, "kinetic_energy_and_motion": "S 81%; stretches Cd–S and Ag–S"}, {"frequency_cm-1": 255, "symmetry": "B1", "allowed_in": "Raman and infrared", "gruneisen_parameter": 1.7, "slope_cm-1_per_GPa": 7.4, "kinetic_energy_and_motion": "S 89%; bends GeS₄ groups"}, {"frequency_cm-1": 259, "symmetry": "B2", "allowed_in": "Raman and infrared", "gruneisen_parameter": 1.32, "slope_cm-1_per_GPa": 5.9, "kinetic_energy_and_motion": "S 87%; bends GeS₄ groups"}, {"frequency_cm-1": 260, "symmetry": "A2", "allowed_in": "Raman", "gruneisen_parameter": 1.38, "slope_cm-1_per_GPa": 6.2, "kinetic_energy_and_motion": "S 89%; bends GeS₄ groups"}, {"frequency_cm-1": 266, "symmetry": "A1", "allowed_in": "Raman and infrared", "gruneisen_parameter": 1.38, "slope_cm-1_per_GPa": 6.3, "kinetic_energy_and_motion": "S 90%; bends GeS₄ groups"}, {"frequency_cm-1": 268, "symmetry": "B2", "allowed_in": "Raman and infrared", "gruneisen_parameter": 1.31, "slope_cm-1_per_GPa": 6.0, "kinetic_energy_and_motion": "S 90%; bends GeS₄ groups"}, {"frequency_cm-1": 273, "symmetry": "B2", "allowed_in": "Raman and infrared", "gruneisen_parameter": 1.14, "slope_cm-1_per_GPa": 5.3, "kinetic_energy_and_motion": "S 86%; bends GeS₄ groups"}, {"frequency_cm-1": 281, "symmetry": "A1", "allowed_in": "Raman and infrared", "gruneisen_parameter": 1.23, "slope_cm-1_per_GPa": 5.9, "kinetic_energy_and_motion": "S 89%; bends GeS₄ groups"}, {"frequency_cm-1": 355, "symmetry": "A1", "allowed_in": "Raman and infrared", "gruneisen_parameter": 1.06, "slope_cm-1_per_GPa": 6.4, "kinetic_energy_and_motion": "S 100%; stretches Ge–S symmetrically"}, {"frequency_cm-1": 355, "symmetry": "B2", "allowed_in": "Raman and infrared", "gruneisen_parameter": 1.08, "slope_cm-1_per_GPa": 6.6, "kinetic_energy_and_motion": "S 99%; stretches Ge–S symmetrically"}, {"frequency_cm-1": 357, "symmetry": "B1", "allowed_in": "Raman and infrared", "gruneisen_parameter": 1.28, "slope_cm-1_per_GPa": 7.8, "kinetic_energy_and_motion": "S 70%, Ge 30%; stretches Ge–S antisymmetrically"}, {"frequency_cm-1": 365, "symmetry": "A2", "allowed_in": "Raman", "gruneisen_parameter": 1.21, "slope_cm-1_per_GPa": 7.5, "kinetic_energy_and_motion": "S 69%, Ge 31%; stretches Ge–S antisymmetrically"}, {"frequency_cm-1": 371, "symmetry": "A1", "allowed_in": "Raman and infrared", "gruneisen_parameter": 1.21, "slope_cm-1_per_GPa": 7.7, "kinetic_energy_and_motion": "S 71%, Ge 29%; stretches Ge–S antisymmetrically"}, {"frequency_cm-1": 376, "symmetry": "A1", "allowed_in": "Raman and infrared", "gruneisen_parameter": 1.18, "slope_cm-1_per_GPa": 7.6, "kinetic_energy_and_motion": "S 71%, Ge 29%; stretches Ge–S antisymmetrically"}, {"frequency_cm-1": 379, "symmetry": "B2", "allowed_in": "Raman and infrared", "gruneisen_parameter": 1.13, "slope_cm-1_per_GPa": 7.3, "kinetic_energy_and_motion": "S 70%, Ge 30%; stretches Ge–S antisymmetrically"}, {"frequency_cm-1": 385, "symmetry": "B2", "allowed_in": "Raman and infrared", "gruneisen_parameter": 1.14, "slope_cm-1_per_GPa": 7.5, "kinetic_energy_and_motion": "S 68%, Ge 32%; stretches Ge–S antisymmetrically"}], "bulk_modulus_GPa": 58, "percent_change_of_axes_for_1_percent_of_volume": {"a": 0.43, "b": 0.32, "c": 0.25}}, "ground_state": {"method": "r²SCAN", "program": "dft", "energy_above_hull_meV_per_atom": 0, "magnetic_order": "none"}, "notes_on_the_results": {"notes": ["A separate calculation of its harmonic spectrum, by frozen waves, found no imaginary mode at its own wavevectors."]}, "run_times": {"this_property": ["r²SCAN relaxation in a fixed cell, 6 runs (16 atoms, 120 k-points): from 24 s (2 steps) to 44 s (5 steps) on 16 vCPUs (AMD EPYC), summing to 3.2 min.", "r²SCAN DFPT Γ-point phonons with their ground state, 4 runs (16 atoms): from 1.7 min (72 k-points) to 4.8 min (240 k-points) on 16 vCPUs (AMD EPYC), summing to 15 min.", "Together these used 4.7 vCPU-hours."]}}